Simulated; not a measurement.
{"formula": "TaCo2", "space_group": "P6_3/mmc", "property": "phonon-limited electrical resistivity", "method": {"name": "An attempt at harmonic phonons and their coupling to the electrons by linear response in r²SCAN, without spin–orbit coupling", "program": "dft", "known_error": "In our tests, several metals that have been made had an imaginary phonon in PBEsol, and of the 48 that didn't, three had one in r²SCAN."}, "notes": ["The run wasn't on the structure given, but on the one to which it relaxes again in r²SCAN without moments.", "The remaining notes are on the crystal's structure and ground state.", "r²SCAN puts the magnetic metals Cr, Fe and Co too low in energy beside many of their compounds, so one that has been made can seem unstable, most of all where that element is among its competing phases.", "r²SCAN can give a metal moments that are too large, or that the real one lacks, and can choose the wrong order."], "caution": "The crystal's structure or ground state is in some doubt; see the notes after the results.", "structure": {"cell": {"a": 4.784, "c": 7.766}, "sites": [["Ta", "4f", "1/3", "2/3", 0.0584], ["Co", "2a", 0, 0, 0], ["Co", "6h", 0.8297, 0.6594, 0.25]], "relaxed_in": "r²SCAN", "starting_structure": "a calculated one from the Materials Project"}, "values": {"resistivity_300K_microohm_cm": null}, "ground_state": {"method": "r²SCAN", "program": "dft", "energy_above_hull_meV_per_atom": 38, "magnetic_order": "ferromagnetic", "kind_of_order_is_decided_in_this_method": false}, "notes_on_the_results": {"notes": ["No value is given. The ground state has moments, which a run in PBEsol didn't keep, and this calculation is of the crystal without them.", "In r²SCAN it has an imaginary harmonic phonon, of 5.6i meV at Γ. The crystal may distort, or be held by its atoms' own motion, or the functional may be wrong. In that phonon, Co has 100% of the atoms' mean square displacement. That displacement is 100% in the plane of a and b. Of the mean square motion between Co and its nearest neighbours (Co), nearly all is across the bonds.", "The remaining notes are on the crystal's structure and ground state.", "Another structure of this formula, one built by analogy in space group I4/mmm, lies 16 meV per atom below the crystal.", "The magnetic order is undecided, since the lowest states are too close to rank with confidence."]}, "run_times": {"this_property": ["r²SCAN single point, 2 runs (12 atoms): 7 s (75 k-points) and 20 s (847 k-points) on 4 vCPUs (Intel Xeon).", "r²SCAN relaxation (12 atoms, 320 k-points, 6 steps): 17 s on 16 vCPUs (Intel Xeon).", "r²SCAN DFPT electron–phonon coupling with its ground state, Boltzmann resistivity and Eliashberg equations, stopped early after an imaginary phonon (12 atoms, 144 k-points, 18-point q-mesh): 2.7 min on 60 vCPUs (AMD EPYC).", "Together these used 2.8 vCPU-hours."]}}